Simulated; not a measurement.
{"formula": "NiSbO(PO4)2", "space_group": "Pnma", "property": "electric field gradients and quadrupole couplings", "method": {"name": "r²SCAN+U (U = 2.4 eV on Ni)", "program": "our DFT code", "known_error": "In our tests on 74 crystals, none a known magnet or with a U, 83 quadrupole couplings lay typically 10% from the measured ones, but small ones can be far off, and in four salts with nearly degenerate d orbitals Fe's Mössbauer splittings were mostly 1.6 to 3 times too large."}, "notes": ["The gradients are for atoms at rest. Vzz is the tensor's principal value of largest size. A coupling is the size of eQVzz/h, for the isotope's tabulated quadrupole moment Q (Stone, IAEA, INDC(NDS)-0833, 2021). A site's number counts its element's sites in the structure's order.", "Spin–orbit coupling is left out, which can move the gradients at and beside Sb. In our tests it moved some heavy elements' by next to nothing, and Bi's in Bi₂Se₃ by over half.", "The gradient at Ni is less sure than the known error says. In our repeats of gradients over 0.3 × 10²¹ V/m² that passed our other checks, our DFT code's and VASP's sizes differed by over a quarter at 17 of 48 sites of Ni and 12 of 44 of Ir, against 4% of all others.", "The gradients are those of the magnetic state, whose order, uneven filling of the orbitals or slight distortion can give a site a gradient or an asymmetry that the structure's symmetry forbids. Where it makes a site's atoms differ, the largest is given. An NQR line leaves out the hyperfine field of that order, which would split it.", "The remaining notes are on the crystal's structure and ground state.", "In our tests on oxides, the gap in r²SCAN with a U missed measured ones by 0.5 eV on average, and was about as often too wide as too narrow.", "r²SCAN+U can choose the wrong magnetic order, or give one to a crystal that really has none."], "caution": "Some of these results are doubtful; see the notes after them.", "values": {"sites": {"Ni": {"Vzz_1e21_V_per_m2": -4.03, "asymmetry": 0.44, "isotope": "61Ni", "quadrupole_coupling_size_MHz": 15.8, "highest_NQR_line_MHz": 8.15}, "Sb": {"Vzz_1e21_V_per_m2": -13.1, "asymmetry": 0.2, "Vzz_axis": "towards a neighbouring O", "isotope": "121Sb", "quadrupole_coupling_size_MHz": 171, "highest_NQR_line_MHz": 51.0}, "P1": {"Vzz_1e21_V_per_m2": 2.62, "asymmetry": 0.38}, "P2": {"Vzz_1e21_V_per_m2": -1.68, "asymmetry": 0.46}, "O1": {"Vzz_1e21_V_per_m2": 14.0, "asymmetry": 0.02, "isotope": "17O", "quadrupole_coupling_size_MHz": 8.65, "highest_NQR_line_MHz": 2.59}, "O2": {"Vzz_1e21_V_per_m2": -14.4, "asymmetry": 0.5, "isotope": "17O", "quadrupole_coupling_size_MHz": 8.93, "highest_NQR_line_MHz": 2.56}, "O3": {"Vzz_1e21_V_per_m2": 9.86, "asymmetry": 0.79, "isotope": "17O", "quadrupole_coupling_size_MHz": 6.1, "highest_NQR_line_MHz": 1.67}, "O4": {"Vzz_1e21_V_per_m2": 10.5, "asymmetry": 0.77, "isotope": "17O", "quadrupole_coupling_size_MHz": 6.51, "highest_NQR_line_MHz": 1.79}, "O5": {"Vzz_1e21_V_per_m2": -8.56, "asymmetry": 0.95, "isotope": "17O", "quadrupole_coupling_size_MHz": 5.3, "highest_NQR_line_MHz": 1.41}, "O6": {"Vzz_1e21_V_per_m2": 12.5, "asymmetry": 0.42, "isotope": "17O", "quadrupole_coupling_size_MHz": 7.76, "highest_NQR_line_MHz": 2.25}, "O7": {"Vzz_1e21_V_per_m2": 11.2, "asymmetry": 0.73, "isotope": "17O", "quadrupole_coupling_size_MHz": 6.93, "highest_NQR_line_MHz": 1.92}}}, "structure": {"cell": {"a": 13.649, "b": 6.31, "c": 7.776}, "sites": [["Ni", "4a", 0, 0, 0], ["Sb", "4c", 0.1218, 0.25, 0.3399], ["P", "4c", 0.3112, 0.25, 0.4228], ["P", "4c", 0.4428, 0.25, 0.8439], ["O", "4c", 0.0085, 0.25, 0.4977], ["O", "4c", 0.0357, 0.25, 0.1439], ["O", "4c", 0.2163, 0.25, 0.5381], ["O", "4c", 0.2584, 0.25, 0.242], ["O", "4c", 0.5002, 0.25, 0.676], ["O", "8d", 0.1268, 0.5596, 0.3513], ["O", "8d", 0.1307, 0.5466, 0.9511]], "relaxed_in": "r²SCAN+U (U = 2.4 eV on Ni)", "starting_structure": "a calculated one from the Alexandria database"}, "ground_state": {"method": "r²SCAN+U", "program": "our DFT code", "energy_above_hull_meV_per_atom": 109, "magnetic_order": "antiferromagnetic"}, "notes_on_the_results": {"notes": ["By Löwdin's projections, Sb's p orbital along the axis of Vzz holds 0.56 electrons, and the two across it 0.55 each on average. These counts move charge from anions to cations, so they compare only between sites with like neighbours, and to about 0.03 electron. In our tests an imbalance of under 0.2 electron followed the gradient poorly.", "Where the asymmetry is near 1, Vzz's sign and axis say little.", "The remaining notes are on the crystal's structure and ground state.", "The electrons with a U may settle in several states, and this is the lowest that a search found in this cell."]}, "run_times": {"this_property": ["Our DFT code, r²SCAN+U single point with electric field gradients (52 atoms, 72 k-points, spin-polarised): 2.6 min on 16 vCPUs (AMD EPYC).", "Our DFT code, r²SCAN+U single point (52 atoms, 72 k-points, spin-polarised): 3.1 min on 16 vCPUs (AMD EPYC).", "Together these used 91 vCPU-minutes."]}}